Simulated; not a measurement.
{"formula": "Sc3MgRu2", "space_group": "P4/mmm", "property": "optical response and colour of a metal", "method": {"name": "r²SCAN", "program": "dft", "known_error": "In our tests on 21 metals, its reflectance near 633 nm missed the measured one by 4 percentage points in the median, but by 19 to 28 in copper, TiN and AuAl₂, and in an earlier test by 38 in VN."}, "notes": ["The spectrum is that of independent particles, without local fields or spin–orbit coupling. The free electrons' damping isn't calculated, but taken as 0.1 eV. The transitions between bands are smeared by 0.1 eV, and their lifetimes, which would smooth peaks and dips, are left out.", "A reflectance is a flat surface's at normal incidence, and the colour is that of its mirror reflection in daylight. They and ε are means over polarisations. The film is free-standing and has that mean ε, and the sunlight is AM1.5G. The sphere is far smaller than the wavelength, and a value for a range is a mean over photon energy. The dip is the lowest clear local minimum from 390 to 750 nm, and its place is only rough.", "The lowest plasmon is taken as the first energy at which ε₁ rises through zero with an ε₂ under 2, or under 5 if that zero is sharp. The strongest peak of energy loss can lie far higher. Over 8 eV ε₁ often grazes zero, so the plasmon can be many eV wide, and another zero could have counted. Its energy hasn't been tested against measurement."], "values": {"unscreened_plasma_energy_of_free_electrons_eV": 4.69, "least_unscreened_plasma_energy_over_polarisations_eV": 4.47, "polarisation_of_plasmon_and_onset": "along c", "lowest_plasmon_eV": 11.75, "interband_onset_eV": null, "reflectance_percent": {"450 nm": 46, "550 nm": 47, "633 nm": 50, "650 nm": 51}, "permittivity_at_633_nm": {"ε1": 1.3, "ε2": 16}, "dip_in_reflectance": {"wavelength_nm": 420, "reflectance_percent": 41}, "interband_ε2": {"0.5 eV": 69, "0.75 eV": 38, "1 eV": 16, "1.25 eV": 16, "1.5 eV": 16, "2 eV": 15, "3 eV": 12, "5 eV": 9.0}, "colour_CIELAB": {"L*": 74, "a*": 1, "b*": 2, "C*": 3}, "sunlight_absorbed_by_an_opaque_piece_percent": 44, "daylight_through_a_10_nm_film_percent": 29, "width_of_hyperbolic_range_eV": 0.0, "absorption_of_a_small_sphere_in_water_um2_per_um3": {"400 to 700 nm": 17, "700 to 1350 nm": 7.3}, "mean_interband_ε2_from_800_to_2500_nm": 27}, "structure": {"cell": {"a": 3.243, "c": 10.777}, "sites": [["Sc", "1a", 0, 0, 0], ["Sc", "2g", 0, 0, 0.2852], ["Mg", "1d", 0.5, 0.5, 0.5], ["Ru", "2h", 0.5, 0.5, 0.1528]], "relaxed_in": "r²SCAN", "starting_structure": "a calculated one from the Materials Project"}, "ground_state": {"method": "r²SCAN", "program": "dft", "energy_above_hull_meV_per_atom": 0, "magnetic_order": "none"}, "notes_on_the_results": {"notes": ["The free electrons' plasma energy is 4.69 eV (4.5 across c and 5.1 along c). The plasmon is given for light polarised along c, where the crystal conducts best. That polarisation's ε₁ first rises through zero at 2.37 eV, but with an ε₂ of 9.6 that is too damped to count as a plasmon. The lowest zero that is sharp, or has little loss, is the plasmon at 11.75 eV.", "Up to 8 eV, the mean ε₂ of the transitions between bands has a local peak of 17 at 4.1 eV. For light polarised along c, the ε₂ of the transitions between bands is already over 1 at 0.3 eV, the lowest energy that is looked at, so no onset is given. A clear window, in which it stays under 1 just above the plasmon, is looked for only where the plasmon lies under 5 eV.", "At 633 nm, by axis, ε is 3.7 + 18i across c and −3.4 + 11i along c. Depending on the polarisation, it reflects 49% across c and 51% along c, a contrast of 2 points.", "The absorption of a small sphere of it in water has no strong, clear peak between 0.5 and 5 eV, but rises to 57 μm² per μm³ by 5 eV. The sphere's plasmon needs ε₁ near −3.5 and a small ε₂.", "From 1.34 eV to 2.36 eV, ε₁ is negative for one polarisation and positive for another, and that is the widest of several such stretches. But to count as hyperbolic it has to be larger in size than ε₂ in both, and no such range is 0.05 eV wide. Within that stretch it comes nearest at 1.80 eV, where ε is 4.2 + 18i across c and −5.8 + 14i along c."]}, "run_times": {"this_property": ["r²SCAN single point with independent-particle optics (6 atoms, 512 k-points, 59 empty bands): 9.8 min on 4 vCPUs (AMD EPYC)."]}}